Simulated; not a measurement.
{"film": "amorphous In–Ga–Zn oxide (In:Ga:Zn = 5:1:6)", "defect": "two H in an oxygen vacancy", "method": "Plane-wave PAW DFT in VASP 6.6.1, with the potentials In_d, Ga_d_GW, Zn, O and H, at 450 eV, in a periodic amorphous cell of about 72 metal atoms, made self-consistent at the one k-point (¼, ¼, ¼). Each run begins with a rough one in PBEsol, which in a charged cell gives a BRMIX warning, as it starts from neutral atoms. Every run is a single point at a structure that r²SCAN relaxed in our DFT code, in a cell that a learned potential had quenched. A defect's structure is a minimum from a search about one site. It needn't be the lowest there, nor its charge the stable one. The cell has one defect for about 100 O, and a uniform background cancels any charge. Its O are matched to the perfect film's by the least movement, which also names any vacant site, and a distance from the defect is from the nearest of that site and its H. r²SCAN and LAK are meta-GGAs, and HSE06 is a screened hybrid. A quadrupole coupling, as NMR sees it, is C_Q = eQV_zz/h, where V_zz is the largest principal value in size of the electric field gradient at the nucleus, with the atoms at rest and no spin. η is that tensor's asymmetry, from 0 to 1, and near 1 the sign of C_Q means little. Q is 2.85783 for ²H, −25.58 for ¹⁷O, 772 for ¹¹⁵In, 107 for ⁷¹Ga and 122 for ⁶⁷Zn, in mb (Pyykkö, Mol. Phys. 116, 1328, 2018), the last good to 8%. The cores are frozen, so their polarisation is left out. The atoms described are any H, any hydroxyl's O, the nearest metal to any H on metal and, where electrons are trapped, the nearby metal or pair of metals whose spheres gain most s electrons in r²SCAN. Beside an H, those must also match the metals that hold the electrons in our DFT code. If that leaves no O or no metal, the most changed one is added, which is that within 4 Å whose 1s level the defect moves most, up or down. In, Ga and Zn count as bonded to O within 2.65, 2.35 and 2.5 Å, and to H within 2.45, 2.2 and 2.25, and H to O within 1.3.", "film's_making": "The film is modelled by 7 cubic, periodic and stoichiometric cells of 162 atoms, with no surface and no hydrogen of their own. A learned potential cooled each from a melt, at 10 K/ps from 1,900 to 700 K, at no pressure. 1 more of this film's cells was dropped for beginning to crystallise. r²SCAN relaxed the cells to zero pressure, though a cube keeps a shear stress of about 1 GPa, and aged them: it put a vacancy (neutral, and +2) or a proton at each O, or a hydride beside each metal atom, relaxed, undid that and relaxed again, and kept any form that was over 0.04 eV lower with no O–O or metal–metal bond. A wider search can still find lower ones. A sputtered or ALD film isn't made so, and its structure may differ.", "known_errors": "Against PySCF's r²SCAN with all electrons in 11 small molecules, the gradients at In, Ga and Zn were on average 10 to 12% too small with the usual potentials, and 2 to 4% with semicore ones, which free the next s and p shells. With either they were about 4% too small at O, and 3% too large at H. In four cells of amorphous InGaZnO₄, semicore potentials raised In's by 10%, Ga's by 9% and Zn's by 4%. No value here is corrected for that. In five defects' cells with the usual potentials, a cutoff of 600 eV or four k-points moved an element's in r²SCAN by under 1% on average. No larger cell was tried, and no second code has repeated a film.", "lab_check": "Against seven measured couplings of Zn, Ga and O in crystalline oxides and hydroxides, r²SCAN's median miss was 20%, which misses our bar of 15%, LAK's 20% and HSE06's 18%. r²SCAN's were 20 to 26% too small at three Ga, 43% at the one Zn, and up to 17% too large at three O. With semicore potentials, which we tried afterwards, its median miss was 18%. We found none at In or H, or in a film.", "series": "Quadrupole couplings: pairs of H in oxygen vacancies in amorphous In–Ga–Zn oxide (In:Ga:Zn = 5:1:6)", "cell": {"name": "cell 1, site 137", "atoms_with_no_defect": "In30 Ga6 Zn36 O90", "side_Å": 12.66, "film's_density_g/cm³": 6.14}, "charge": "0", "hydrogen_is": "two H on metals", "metals_about_the_vacant_site_in_the_perfect_film": "InZn3", "atoms_within_4_Å_of_the_defect_or_described_below,_by_their_numbers_in_this_cell,_xyz_in_Å": "the vacant site: 0.50 1.13 -0.86; H 161: 0.00 0.00 0.00; H 162: 1.05 1.50 -1.28; Zn 70: 1.80 2.29 -0.06; Zn 67: -1.18 1.28 0.53; Zn 71: 1.64 -0.42 -0.68; In 18: 0.05 2.00 -2.75; In 28: -1.09 -1.92 0.30; O 117: -1.73 1.87 -1.51; O 140: 0.71 -2.22 -0.75; O 89: -2.43 -0.29 0.51; O 127: 2.46 0.68 0.84; O 78: 3.40 2.72 -1.35; O 97: 0.18 2.17 1.63; O 96: -0.05 -0.14 -3.19; O 121: 2.86 -0.40 -2.25; O 81: -0.08 -1.75 2.19; O 75: 0.88 3.97 -2.62; O 145: 1.85 1.78 -4.06; In 27: 1.94 -0.75 2.32; O 131: 1.61 4.14 0.43; Zn 58: 1.84 -0.20 -3.98; O 132: -2.13 -1.94 -1.63; In 9: -2.87 0.09 -1.68; In 0: 2.91 3.59 -3.37; In 5: -0.34 -2.27 -2.72; In 22: 4.50 0.93 -2.15; O 95: 3.02 -2.01 0.91; Ga 35: 1.17 5.24 -0.99; O 112: -2.36 2.97 0.84; In 19: -0.61 4.12 1.36; Ga 33: -1.53 -1.36 3.33; O 100: -0.75 5.00 -0.75; Zn 60: -2.49 3.73 -1.11; O 87: -1.26 2.21 -4.45", "nuclei": [{"nucleus": "²H of atom 161", "is": "an H on metal", "neighbours_(and_how_many_O_each_metal_has)": "Zn at 1.82 Å (4 O), Zn at 1.83 Å (3 O), In at 2.23 Å (5 O); nearest O at 2.44 and 2.50 Å; H at 2.23 Å", "C_Q_MHz": {"r²SCAN": 0.037, "LAK": 0.038, "HSE06": 0.041}, "η": {"r²SCAN": 0.77, "LAK": 0.78, "HSE06": 0.7}}, {"nucleus": "²H of atom 162", "is": "an H on metal", "neighbours_(and_how_many_O_each_metal_has)": "Zn at 1.64 Å (4 O), In at 1.85 Å (5 O), Zn at 2.09 Å (3 O); nearest O at 2.66 and 2.68 Å; H at 2.23 Å", "C_Q_MHz": {"r²SCAN": 0.072, "LAK": 0.074, "HSE06": 0.074}, "η": {"r²SCAN": 0.46, "LAK": 0.46, "HSE06": 0.48}}, {"nucleus": "¹⁷O of atom 117", "is": "the most changed O within 4 Å", "neighbours_(and_how_many_O_each_metal_has)": "Zn at 2.05 Å (5 O), In at 2.12 Å (5 O), In at 2.17 Å (5 O), Zn at 2.19 Å (4 O)", "from_the_defect_Å": 2.44, "in_the_perfect_film": "Zn at 1.98 Å (5 O), In at 2.08 Å (5 O), In at 2.18 Å (6 O), Zn at 2.38 Å (5 O)", "moved_from_there_Å": 0.33, "in_the_perfect_film_in_r²SCAN": {"C_Q_MHz": 4.42, "η": 0.96}, "C_Q_MHz": {"r²SCAN": -3.11, "LAK": -2.98, "HSE06": -3.27}, "η": {"r²SCAN": 0.76, "LAK": 0.77, "HSE06": 0.74}}, {"nucleus": "⁶⁷Zn of atom 67", "is": "the nearest metal to an H on metal", "neighbours": "O at 1.97, 2.00, 2.09 and 2.19 Å; H at 1.82 Å; nearest metal In at 3.02 Å", "from_the_defect_Å": 1.82, "in_the_perfect_film": "O at 1.98, 2.00, 2.03, 2.06 and 2.38 Å; nearest metal In at 2.96 Å", "moved_from_there_Å": 0.19, "in_the_perfect_film_in_r²SCAN": {"C_Q_MHz": 18.4, "η": 0.28}, "C_Q_MHz": {"r²SCAN": 23.0, "LAK": 23.8, "HSE06": 23.8}, "η": {"r²SCAN": 0.56, "LAK": 0.54, "HSE06": 0.58}}, {"nucleus": "⁶⁷Zn of atom 70", "is": "the nearest metal to an H on metal", "neighbours": "O at 1.92, 1.97, 2.10 and 2.35 Å; H at 1.64 Å; nearest metal Zn at 2.78 Å", "from_the_defect_Å": 1.64, "in_the_perfect_film": "O at 1.94, 1.94, 1.98, 2.12 and 2.33 Å; nearest metal Zn at 2.75 Å", "moved_from_there_Å": 0.12, "in_the_perfect_film_in_r²SCAN": {"C_Q_MHz": -20.4, "η": 0.35}, "C_Q_MHz": {"r²SCAN": -19.0, "LAK": -19.2, "HSE06": -19.5}, "η": {"r²SCAN": 0.64, "LAK": 0.65, "HSE06": 0.62}}], "other_atoms_within_4_Å": {"columns": "the atom (and its neighbours), its distance from the defect in Å, C_Q in MHz in the perfect film in r²SCAN, the same here in r²SCAN, LAK and HSE06, and η here in r²SCAN", "rows": ["Zn 71 (3 O and 2 H, was 4 O) 1.83 11.4 25.1 25.8 25.5 0.15", "In 18 (5 O and 1 H, was 6 O) 1.85 87 108 107 111 0.80", "In 28 (5 O and 1 H, was 5 O) 2.23 120 164 162 168 0.42", "O 140 (In3Zn) 2.44 2.54 2.96 2.86 3.03 0.33", "O 89 (In3Zn) 2.50 2.82 -2.58 -2.49 -2.62 0.75", "O 127 (InZn3) 2.64 4.15 4.43 4.20 4.58 0.46", "O 78 (In2Zn2) 2.66 1.19 1.40 1.43 1.40 0.12", "O 97 (InZn3) 2.72 3.57 -3.60 -3.46 -3.58 0.86", "O 96 (In3Zn) 2.72 -1.75 -1.46 -1.39 -1.56 0.80", "O 121 (InZn3) 2.80 2.16 2.26 2.19 2.35 0.60", "O 81 (In3Ga) 2.81 3.40 3.03 2.82 3.20 0.94", "O 75 (In2GaZn) 2.82 1.84 1.90 -1.81 2.01 0.97", "O 145 (In2Zn2) 2.91 2.18 1.90 1.71 2.04 0.52", "In 27 (5 O) 3.11 322 327 324 342 0.46", "O 131 (InGaZn2) 3.20 -3.66 -3.53 -3.38 -3.66 0.38", "Zn 58 (4 O) 3.29 12.7 12.3 12.7 12.5 0.95", "O 132 (In4) 3.31 2.14 2.17 2.08 2.24 0.33", "In 9 (5 O) 3.33 -113 -88 -87 -95 0.24", "In 0 (6 O) 3.50 -162 -164 -163 -171 0.63", "In 5 (6 O) 3.56 176 -169 -170 177 1.00", "In 22 (5 O) 3.61 -184 -198 -196 -208 0.48", "O 95 (In3Zn) 3.74 1.75 -1.73 -1.67 -1.77 0.97", "Ga 35 (5 O) 3.75 -22.4 -22.1 -22.3 -23.1 0.51", "O 112 (In2Zn2) 3.80 -2.81 -3.27 -3.09 -3.45 0.10", "In 19 (7 O) 3.89 241 226 224 237 0.13", "Ga 33 (4 O) 3.91 -20.0 -20.3 -20.3 -21.3 0.07", "O 100 (In2GaZn) 3.97 3.36 3.38 3.29 3.45 0.55", "Zn 60 (5 O) 3.97 -23.8 21.2 21.8 21.6 0.89", "O 87 (In2Ga) 3.99 2.23 2.65 2.44 2.80 0.83"]}, "run_times": ["r²SCAN ground state, with core levels and field gradients, in VASP, 2 runs (162 to 163 atoms): 630 to 756 s each on 16 vCPUs (AMD EPYC, Intel Xeon).", "LAK ground state, with core levels and field gradients, in VASP (163 atoms): 785 s on 16 vCPUs (AMD EPYC).", "HSE06 ground state, with core levels and field gradients, in VASP (163 atoms): 3,286 s on 16 vCPUs (AMD EPYC)."]}